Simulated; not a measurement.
{"property": "capture of carriers at a defect's level", "host": "monoclinic ZrO₂", "formula": "ZrO2", "space_group": "P2_1/c", "defect": "Ag on a site of Zr", "symbol": "Ag_Zr", "level": "(-2/-3)", "series": ["Capture at the levels of Ag_Zr in monoclinic ZrO₂", "Capture at the (-2/-3) level of Ag_Zr in monoclinic ZrO₂, alone and with a neighbouring defect", "Capture at the (-2/-3) level of defects on a site of Zr in monoclinic ZrO₂", "Capture at the (-2/-3) level of Ag on a cation's site, in several hosts"], "method": "Every value is calculated by DFT, and not measured, in our plane-wave PAW DFT code. Each is under its method's name: the screened hybrid HSE06; DD-r²SCAN, which is r²SCAN with a share of 1/ε∞ = 0.206 of unscreened exact exchange; the middle-range hybrid HISS; or plain r²SCAN, whose gap is too narrow. The cell has 144 sites, on r²SCAN's lattice, with one mean-value k-point and smooth cutoffs centred on 510 eV (HSE06 and HISS) and 540 eV (DD-r²SCAN and r²SCAN). Each charge's start came from a search of many sites, shapes and spins in r²SCAN and HSE06. HSE06 relaxed those starts. To find two states that a downhill path joins, one charge's structure is then given the other charge and relaxed. Each method relaxed both states at those spins, and followed each along the line through the minima, with closed shells kept unpolarised. Lower electronic states were searched for at both minima's structures, and not at the other points. The points take a looser SCF tolerance than the default, which moved a test's energy by under 0.2 meV. Where the carrier leaves its orbital on the defect, the difference of the two curves is extended as a straight line. Levels have Kumagai and Oba's correction (Phys. Rev. B 89, 195205), and count from that method's own band edges. The ions beyond the cell are added, as a second vibration that a point charge displaces, to the relaxation energies, Huang–Rhys factors, light, barriers and cross-sections. Cross-sections follow Alkauskas, Yan and Van de Walle (Phys. Rev. B 90, 075202), on each method's anharmonic curves. All take HSE06's electron–phonon coupling with the bands within 26 meV of the edge, uncorrected for the cell's charge, and a point charge's Sommerfeld factor at HSE06's harmonic mean mass. That analysis is by our own code. There is no spin–orbit coupling, dispersion term, vibrational entropy or narrowing of the gap by vibrations.", "lab_check": {"result": "This kind missed most of the marks that were set before it was compared with measurements. Only its levels passed. The figures are HSE06's, mostly for Si, Ge and GaN, and no gate oxide or silicon nitride was checked.", "levels": "Passed in HSE06 and DD-r²SCAN, and missed in the other two. 55 of 57 were found, and missed by 0.13 eV on average (10% of the gap), and by up to 0.67. DD-r²SCAN's missed by 0.13, HISS's by 0.18 and r²SCAN's by 0.28. Differences within a host missed by 0.14 eV, which is 90% of their mean size, though those over 0.2 eV had the right sign in 93% of pairs. The only three in oxides (Ga₂O₃ and ZnO) were all about 0.4 eV too shallow (34 to 71% of their depth). HSE06's gaps of GaN and AlN are 8% too narrow, and the other hybrids' 5 to 16% too wide. Oxides' gaps may be further off.", "relaxation_energies": "Missed. 20 were too large by 0.17 eV on average (53% of the measured mean), as an offset and not a factor, and the other hybrids' were larger still. In GaN about 0.07 eV of that comes from how the measured ones are defined. Changes within a host were good to 28%, and those over 0.1 eV had the right sign in 96% of pairs. Ten phonon energies were 37% too low, largely as they leave out the ions beyond the cell.", "light": "Missed. All 16 energies were too low, by 0.45 eV on average (17%; DD-r²SCAN's missed by 12% and HISS's by 11%) and by up to 1.3 in ZnO, though changes over 0.2 eV within a host all had the right sign. Ten widths in GaN were within 11% on average, but their order was unreliable.", "cross_sections": "Missed badly. 30 of 44 got a value. The 16 that release under three times their relaxation energy were off by a median factor of 10, and by up to 10⁵. The other 14 were off by a median factor of about 6,000, and by up to 10¹⁰ or more, nearly all too low, as were all 7 at attractive centres.", "barriers": "Missed. The cross-sections' own had a value for only 11, which missed by 0.02 eV on average, or as much as their size. Of the 16 classical barriers on the curves, 8 were under 0.1 eV, and the rest were 0.12 to 2.3 eV. So a high barrier or a small cross-section here doesn't show that the real capture is slow."}, "known_error": "A random sample, of 69 levels of 25 defects, was repeated in HSE06 in a cell about twice as large, at one k-point. In gaps over 2 eV the levels moved by 0.3% of the gap on average, the relaxation energies by 1.5% of their mean and the barriers by 5% of theirs. In narrower gaps those were 1.3%, 7% and 27%, the last mostly in a few cases. Cross-sections typically moved under twofold, but at worst by over 10⁵ (in Ge). By the later, fuller set of those repeats, about one in nine distances between the minima, and one in seven Huang–Rhys factors, moved by 10% or more. Searching 26 crossings in all coordinates changed their barriers by about 20% of their mean, and lowered 5 by over 0.1 eV. In a small cell, VASP's HSE06 repeated 172 sums of the two relaxation energies to 0.3% of their mean in the wider gaps, and to 0.5% in the narrower. In one more it ended in another electronic state, and was 55% higher. A barrier that rests on an extended curve is rough. Searching 47 defects again, with three times the random moves, found a state that was over 0.1 eV lower at 5 of their 154 stable charges (3%), all in oxides.", "definitions": "Q is the mass-weighted distance along the straight line from the higher charge's minimum (x = 0) to the lower's (x = 1). A charge's relaxation energy is its energy at the other's structure above its own minimum. Its phonon energy is from the cell's curvature along Q about that minimum, and its Huang–Rhys factor counts the phonons in its relaxation. A barrier on the curves is the least classical energy at which the two states meet, with the carrier at its band's edge. Tunnelling or a crossing off the line can make a real activation energy far lower, and a repulsive centre's field adds to it. Marcus's is (released − λ)²/4λ, for the mean relaxation energy λ, where the two are within twofold. A capture is inverted if it releases more than the final charge's relaxation energy. Light's energies are vertical ones, between the level and that band's edge. They're given where they lie in the gap and both charges keep the carrier on the defect, and don't show that it glows. A width is at half height, for a Gaussian. It takes one vibration along the line for all those in the cell, and so is narrower than they would give wherever soft and stiff ones both take part. A cross-section is for direct capture by many phonons alone, into one final structure, and is the coefficient over √(3kT/m), with the density-of-states mass. It leaves out capture through excited or hydrogen-like states, other vibrations, Auger capture and light, so a real one can be far larger. The carrier is taken to be in its band, though many oxides trap holes by themselves. A host's atom between the sites, with an empty site beside it, has sometimes just swung aside by about 1 Å, with its bonds whole. A small v is a vacancy.", "notes_with_values_in_HSE06_unless_they_name_another_method": ["In this host HSE06 traps a hole with no defect, about 0.18 eV from its band's edge. So a defect binds one only by as much as its level is deeper than that."], "band_gap_eV": {"HSE06": 5.29, "DD-r²SCAN": 6.01, "HISS": 6.14, "r²SCAN": 4.15}, "level_above_valence_band_eV": {"HSE06": 2.78, "DD-r²SCAN": 3.17, "HISS": 3.33, "r²SCAN": 2.22}, "distance_between_the_minima_u½Å": {"HSE06": 4.84, "DD-r²SCAN": 4.64, "HISS": 4.63, "r²SCAN": 4.52}, "longest_move_of_an_atom_Å": {"HSE06": 0.43, "DD-r²SCAN": 0.41, "HISS": 0.41, "r²SCAN": 0.4}, "part_of_each_relaxation_energy_from_ions_beyond_the_cell_eV": 0.27, "states": [{"charge": -2, "net_spin_μB": 1, "structure_in_HSE06": "One Ag lies 0.50 Å from a 7-fold site of Zr, with 4 O at 2.07 to 2.22 Å.", "relaxation_energy_eV": {"HSE06": 1.11, "DD-r²SCAN": 1.13, "HISS": 1.24, "r²SCAN": 0.94}, "phonon_energy_meV": {"HSE06": 19, "DD-r²SCAN": 20, "HISS": 21, "r²SCAN": 18}, "Huang_Rhys_factor": {"HSE06": 47.0, "DD-r²SCAN": 46.0, "HISS": 48.0, "r²SCAN": 40.0}}, {"charge": -3, "net_spin_μB": 0, "structure_in_HSE06": "One Ag lies on a 7-fold site of Zr, with 7 O at 2.27 to 2.53 Å.", "relaxation_energy_eV": {"HSE06": 1.26, "DD-r²SCAN": 1.28, "HISS": 1.39, "r²SCAN": 1.08}, "phonon_energy_meV": {"HSE06": 19, "DD-r²SCAN": 20, "HISS": 21, "r²SCAN": 19}, "Huang_Rhys_factor": {"HSE06": 55.0, "DD-r²SCAN": 54.0, "HISS": 58.0, "r²SCAN": 46.0}}], "electron_capture": {"reaction": "Ag_Zr(-2) + e⁻ → Ag_Zr(-3)", "centre": "repulsive", "energy_released_eV": {"HSE06": 2.51, "DD-r²SCAN": 2.84, "HISS": 2.8, "r²SCAN": 1.93}, "Marcus's_barrier_eV": {"HSE06": 0.37, "DD-r²SCAN": 0.55, "HISS": 0.42, "r²SCAN": 0.21}, "emitted_light_eV": {"HSE06": 1.26, "DD-r²SCAN": 1.56, "HISS": 1.41, "r²SCAN": 0.85}, "its_width_at_0_K_eV": {"HSE06": 0.47, "DD-r²SCAN": 0.48, "HISS": 0.5, "r²SCAN": 0.45}, "absorbed_light_that_frees_the_carrier_eV": {"HSE06": 3.63, "DD-r²SCAN": 3.97, "HISS": 4.04, "r²SCAN": 2.87}, "direct_multiphonon_cross_section_at_300_K_cm²": {"HSE06": 2.2e-23, "DD-r²SCAN": "under 1e-24", "HISS": 6.3e-24, "r²SCAN": 1.6e-21}, "in_HSE06": {"coupling_eV_per_u½Å": 0.0033, "coupling_taken_at": "Ag_Zr(-3)", "Sommerfeld_factor_at_300_K": 0.00028, "coefficient_at_300_K_cm³_per_s": 1.5e-16, "cross_section_cm²": {"150 K": "under 1e-24", "450 K": 4.1e-22}, "its_activation_energy_near_300_K_eV": 0.18}}, "hole_capture": {"reaction": "Ag_Zr(-3) + h⁺ → Ag_Zr(-2)", "centre": "attractive", "energy_released_eV": {"HSE06": 2.78, "DD-r²SCAN": 3.17, "HISS": 3.33, "r²SCAN": 2.22}, "barrier_rests_on_an_extended_curve_in": "HSE06, DD-r²SCAN, HISS and r²SCAN", "barrier_on_the_curves_eV": {"HSE06": "0.9 to 1.5, by where the extension begins", "DD-r²SCAN": "1.3 to 2.2, by where the extension begins", "HISS": "1.2 to 2.0, by where the extension begins"}, "Marcus's_barrier_eV": {"HSE06": 0.53, "DD-r²SCAN": 0.8, "HISS": 0.78, "r²SCAN": 0.36}, "emitted_light_eV": {"HSE06": 1.66, "DD-r²SCAN": 2.04, "HISS": 2.1, "r²SCAN": 1.28}, "its_width_at_0_K_eV": {"HSE06": 0.42, "DD-r²SCAN": 0.43, "HISS": 0.45, "r²SCAN": 0.41}, "absorbed_light_that_frees_the_carrier_eV": {"HSE06": 4.03, "DD-r²SCAN": 4.45, "HISS": 4.72, "r²SCAN": 3.3}, "doubts_on_the_cross_section": "An attractive centre often captures much faster through its hydrogen-like states.", "direct_multiphonon_cross_section_at_300_K_cm²": {"r²SCAN": 3.2e-20}, "in_HSE06": {"coupling_eV_per_u½Å": 0.0025, "coupling_taken_at": "Ag_Zr(-2)", "Sommerfeld_factor_at_300_K": 39.0}}, "agreement_between_methods": {"the_level_lies": {"in the gap's upper half": "HSE06, DD-r²SCAN, HISS and r²SCAN"}, "the_electron's_capture_is": {"inverted": "HSE06, DD-r²SCAN, HISS and r²SCAN"}, "the_hole's_capture_is": {"inverted": "HSE06, DD-r²SCAN, HISS and r²SCAN"}, "range_of_λ_among_the_hybrids_as_percent_of_its_mean": 10}, "atoms_in_HSE06": {"orbital_that_takes_the_carrier": "By Löwdin's projections at x = 0.5 and one k-point, which can make like atoms differ, it has 50% on Ag1 (mostly d), 14% on O1 (mostly p), 9% on O4 (mostly p), 9% on O2 (mostly p) and 6% on O3 (mostly p), and 1% on the half of the atoms that is furthest from the defect.", "bonds_and_near_distances_that_change_most_Å_from_-2_to_-3": ["O4–Ag1 2.216 → 2.513", "O7–Ag1 2.819 → 2.528", "O6–Ag1 2.781 → 2.493", "O5–Ag1 2.709 → 2.502", "O2–Ag1 2.076 → 2.276", "O3–Ag1 2.124 → 2.318"], "columns": "atom | place at x = 0, in Å from the defect's middle | move to x = 1, in Å | moments at x = 0 and 1, in μB | Bader charges likewise", "nearest_atoms": ["Ag1 | 0.00 0.00 0.00 | -0.21 0.00 0.38 | 0.52 0.00 | 1.09 0.70", "O1 | 1.63 1.04 0.76 | 0.10 0.06 0.05 | 0.12 0.00 | -1.23 -1.27", "O2 | 0.99 -1.80 -0.27 | 0.00 0.00 -0.05 | 0.10 0.00 | -1.24 -1.27", "O3 | -0.98 1.56 -1.06 | -0.02 0.01 -0.08 | 0.08 0.00 | -1.31 -1.34", "O4 | -1.40 -1.17 -1.26 | -0.09 -0.10 -0.11 | 0.12 0.00 | -1.31 -1.36", "O5 | 0.58 -0.78 2.53 | 0.01 0.00 0.09 | 0.00 0.00 | -1.28 -1.29", "O6 | -1.45 1.62 1.73 | -0.03 0.03 0.02 | 0.00 0.00 | -1.34 -1.34", "O7 | -1.95 -1.30 1.57 | -0.04 -0.02 0.03 | 0.00 0.00 | -1.36 -1.36"]}, "curves_in_HSE06": {"columns": "x | Q in u½Å | the cell's energy in eV above its own minimum, of Ag_Zr(-2) | of Ag_Zr(-3). Brackets mark a point that the curve leaves out, as one charge's electrons are changing their state there or before it, and a dash one that wasn't obtained.", "points": ["-1.54 | -7.44 | 2.579 | 5.290", "-1.12 | -5.44 | 1.394 | 3.929", "-0.74 | -3.60 | 0.606 | 2.787", "-0.38 | -1.83 | 0.153 | 1.817", "0.00 | 0.00 | 0.000 | 0.989", "0.25 | 1.21 | 0.063 | 0.564", "0.50 | 2.42 | 0.240 | 0.252", "0.75 | 3.63 | 0.511 | 0.063", "1.00 | 4.84 | 0.842 | 0.000", "1.37 | 6.64 | 1.359 | 0.137", "1.78 | 8.63 | (2.020) | 0.592", "2.21 | 10.71 | – | 1.393", "2.67 | 12.93 | – | 2.601"]}, "host_crystal": {"primitive_cell_Å": ["5.1534 0.0000 -0.0098", "0.0000 5.2249 0.0000", "-0.8617 0.0000 5.2606"], "supercell_matrix": [[-1, -2, -1], [1, -2, 1], [-2, 1, 1]], "nearest_image_Å": 12.5, "means_over_directions_in_r²SCAN": {"optical_permittivity": 4.86, "static_permittivity": 20.1, "mean_longitudinal_optical_phonon_meV": 87}, "masses_of_one_band_and_valley_in_HSE06": {"electron": {"density_of_states": 3.1, "harmonic_mean": 1.4}, "hole": {"density_of_states": 3.3, "harmonic_mean": 2.6}}}, "run_times": ["HSE06 relaxation and search for lower electronic states in our DFT code, 3 runs (144 atoms): 23 to 32 s each on one H100.", "HSE06 in our DFT code: both charges' relaxations, the points of both curves, and the searches for lower electronic states (144 atoms): 171 s on one H100.", "HSE06 relaxation of the perfect supercell, and band edges in the primitive cell, in our DFT code (144 atoms): 16 s on one H200.", "HSE06 electron–phonon couplings with the band edges in our DFT code (144 atoms): 133 s on one H100.", "DD-r²SCAN in our DFT code: both charges' relaxations, the points of both curves, and the searches for lower electronic states (144 atoms): 230 s on one H100.", "DD-r²SCAN relaxation of the perfect supercell, and band edges in the primitive cell, in our DFT code (144 atoms): 24 s on one H200.", "HISS in our DFT code: both charges' relaxations, the points of both curves, and the searches for lower electronic states (144 atoms): 223 s on one H100.", "HISS relaxation of the perfect supercell, and band edges in the primitive cell, in our DFT code (144 atoms): 33 s on one H200.", "r²SCAN in our DFT code: both charges' relaxations, the points of both curves, and the searches for lower electronic states (144 atoms): 764 s on 32 vCPUs (AMD EPYC 9755).", "r²SCAN relaxation of the perfect supercell, and band edges in the primitive cell, in our DFT code (144 atoms): 12 s on 32 vCPUs (AMD EPYC)."]}